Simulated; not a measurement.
{"formula": "YPdAl", "space_group": "P-62m", "property": "plasma frequency and Fermi velocity", "method": {"name": "r²SCAN", "program": "The DFT code and BoltzTraP2 26.3.1", "known_error": "In our tests on 28 metals, its plasma frequencies missed the measured ones by 13% in the median and were mostly too high, most of all in the magnets Fe and FeSn, at 1.7 and 2.6 times the measured."}, "notes": ["BoltzTraP2 interpolated the bands from 1610 irreducible k-points. The sums over the Fermi surface are at 300 K, without spin–orbit coupling. The plasma frequency is Drude's, unscreened. All electrons are taken to have one mean free path λ, which isn't calculated. Correlations that make electrons heavier are left out.", "The remaining notes are on the crystal's structure and ground state.", "A real form can lie above another if it is made at high pressure or temperature. DFT can also misrank two forms, as r²SCAN puts rutile above anatase, and hcp Co above bcc."], "caution": "The crystal's structure or ground state is in some doubt; see the notes after the results.", "values": {"plasma_frequency_eV": 3.89, "rms_fermi_velocity_1e5_m_per_s": 4.15, "resistivity_times_mean_free_path_1e-16_ohm_m2": 14.5, "lowest_plasma_frequency_eV": 3.07, "highest_plasma_frequency_eV": 5.15, "resistivity_times_mean_free_path_along_best_axis_1e-16_ohm_m2": 8.52, "resistivity_times_mean_free_path_along_worst_axis_1e-16_ohm_m2": 22.3}, "structure": {"cell": {"a": 7.082, "c": 4.112}, "sites": [["Y", "3f", 0.4155, 0, 0], ["Pd", "1a", 0, 0, 0], ["Pd", "2d", "1/3", "2/3", 0.5], ["Al", "3g", 0.7661, 0, 0.5]], "relaxed_in": "r²SCAN", "starting_structure": "a calculated one from the Materials Project"}, "ground_state": {"method": "r²SCAN", "program": "dft", "energy_above_hull_meV_per_atom": 15, "magnetic_order": "none"}, "notes_on_the_results": {"notes": ["The plasma frequency is 3.07 eV in the ab plane and 5.15 along c, with a root mean square of 3.89. On their own k-mesh, these sums have 0.67 states per eV and atom at the Fermi level.", "The resistivity times λ is 22.3 × 10⁻¹⁶ Ω m² in the ab plane and 8.52 along c, with a harmonic mean of 14.5.", "The remaining notes are on the crystal's structure and ground state.", "The crystal lies 15 meV per atom above another structure of this formula, one from the Materials Project in space group Pnma."]}, "run_times": {"this_property": ["r²SCAN single point with band energies (9 atoms, 360 k-points, bands at 48 k-points): 21 s on 4 vCPUs (AMD EPYC).", "r²SCAN single point with band energies, 9 runs (9 atoms, 360 k-points): from 12 s (bands at 320 k-points) to 26 s (bands at 805 k-points) on 16 vCPUs (AMD EPYC), summing to 2.7 min.", "BoltzTraP2, band interpolation and Boltzmann transport, 5 runs (9 atoms, 7 bands): from 5 s (48 irreducible k-points) to 25 s (1,610 irreducible k-points) on 4 vCPUs, summing to 53 s.", "Together these used 48 vCPU-minutes."]}}